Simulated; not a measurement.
{"material": "amorphous As₂₉S₇₁", "family": "infrared chalcogenide glasses", "design": {"base": "S", "second": "As", "second_percent": 29, "third": null, "third_percent": 0, "fourth": null, "fourth_percent": 0}, "nominal_atomic_percent": {"As": 29.0, "S": 71.0}, "method": "One cell of this glass, which learned potentials quenched from the melt and DFT then relaxed. One cell's values scatter about the glass's. The melts were cooled under a load, which was chosen to bring six trial glasses near their measured densities. So fast a quench leaves more disorder than a real glass has, and the composition may really crystallise or unmix. VASP then calculated the cells in r²SCAN+rVV10 at one k-point, without spin. A learned potential proposes how the ions follow a strain or a field, and directions in which it slides are pinned. That can leave one cell's modulus a fifth too high. The moduli are Voigt's averages, an upper bound. Neighbours are counted within 0.4 Å of the sum of their covalent radii but not across four-membered rings, and their means are over the atoms. The mean bond length averages each kind of bond's median. The formation energy is from the elements' crystals and molecules, with no correction. The electrons' responses are plain r²SCAN's. The spectrum is of independent electrons on a finer mesh, with the empty bands raised by HSE06's shift. Tauc's line is fitted where α is 100,000 to 400,000 per cm. The index is at 1550 nm, from that spectrum alone. The index leaves out the defects' absorption, below the Tauc gap or under 0.25 eV in r²SCAN. A nearly gapless cell's index can be a fifth from the others'.", "check_against_measurements": {"summary": "Against measurements on chalcogenide films and glasses, this method's mean error, and its root-mean-square error in a change, were: density 3% low and 4% (32 cases, and 1 with no value); Young's modulus 14% low and 20% (32 cases); index 7% high and 11% (18 cases); dielectric constant κ 4% high and 24% (8 cases, and 2 with no value); Tauc gap 22% low and 29% (27 cases). Over amorphous materials of all sorts, they were 1% high and 2% for 50 bond lengths, and 1% high and 13% for 53 coordination numbers. Between like materials the Tauc gap did no better than predicting no change. There were too few cases to judge dielectric constant κ. No formation energy or thermal conductivity was compared.", "properties": {"density": {"bar": "met", "least_change_taken_as_resolved": "10%"}, "Young's modulus": {"bar": "missed, with an error in a change of 20%, against a bar of 13% and 44% for predicting no change", "least_change_taken_as_resolved": "22%"}, "refractive index": {"bar": "missed, with an error in a change of 11%, against a bar of 3.5% and 22% for predicting no change", "least_change_taken_as_resolved": "13%"}, "mean bond length": {"bar": "missed, with an error in a change of 2.7% among films, against a bar of 2% and 22% for predicting no change", "least_change_taken_as_resolved": "4%"}, "mean coordination number": {"bar": "missed, with an error in a change of 13% (15% among films), against a bar of 10% and 69% for predicting no change", "least_change_taken_as_resolved": "17%"}}, "failed": {"Tauc gap, between like materials": "an error in a change of 29%, against a bar of 9% and 24% for predicting no change"}}, "atoms_in_the_cell": {"As": 28, "S": 69}, "density_g_per_cm3": 2.804, "mean_coordination": 2.268, "mean_bond_length_angstrom": 2.229, "formation_energy_ev_per_atom": -0.024, "refractive_index": 2.338, "tauc_gap_ev": 2.309, "electronic_dielectric_constant": 6.14, "hse06_gap_between_levels_at_gamma_ev": 1.132, "failures": ["It gave no ions' response. The learned potential, which proposes the ions' moves, kept sliding into other minima.", "It gave no elastic constants. The learned potential, which proposes the ions' moves, kept sliding into other minima."], "structure_from_the_learned_potential": {"cubic_cell_side_angstrom": 13.573, "positions_angstrom": {"As": [[12.268, 10.91, 3.882], [12.708, 9.599, 0.72], [7.95, 6.402, 1.6], [10.141, 12.559, 2.277], [5.773, 9.904, 11.545], [4.096, 5.279, 6.9], [2.946, 3.682, 0.926], [9.606, 0.848, 12.172], [5.122, 12.81, 3.513], [4.686, 2.009, 10.49], [10.828, 5.513, 6.86], [13.156, 2.003, 4.006], [1.571, 9.288, 12.355], [8.922, 3.274, 1.953], [7.599, 8.034, 7.815], [5.145, 6.426, 3.55], [1.826, 5.45, 9.679], [8.957, 0.193, 6.861], [2.02, 0.171, 9.954], [8.087, 2.375, 9.456], [0.717, 1.395, 12.923], [10.989, 3.778, 13.273], [11.89, 12.169, 7.568], [10.601, 9.328, 8.121], [2.69, 9.698, 2.444], [0.019, 4.953, 5.569], [8.933, 7.904, 10.983], [2.951, 10.186, 5.585]], "S": [[12.035, 6.622, 5.32], [10.956, 2.324, 1.469], [6.792, 11.383, 3.032], [5.978, 11.043, 8.131], [0.634, 12.595, 6.676], [2.749, 2.168, 2.696], [4.057, 11.068, 1.081], [5.962, 10.468, 1.317], [12.195, 10.084, 6.663], [11.497, 5.422, 10.173], [0.98, 10.937, 0.249], [5.717, 1.033, 2.125], [13.568, 12.798, 10.349], [6.458, 13.489, 12.756], [1.273, 2.078, 10.791], [0.441, 10.93, 9.567], [2.748, 7.473, 9.07], [0.633, 1.004, 7.182], [9.045, 8.312, 0.952], [12.122, 6.453, 8.515], [3.281, 5.076, 11.442], [7.071, 6.869, 11.743], [10.149, 7.658, 12.95], [9.687, 11.283, 8.454], [8.028, 0.35, 4.791], [13.398, 9.507, 10.884], [0.848, 3.535, 0.116], [7.069, 7.579, 3.319], [4.166, 6.751, 1.505], [9.601, 5.296, 2.738], [2.713, 4.03, 8.181], [8.718, 3.866, 13.321], [6.039, 1.601, 8.759], [6.061, 0.026, 5.384], [12.954, 8.958, 2.844], [10.995, 13.564, 5.947], [11.278, 2.281, 11.598], [13.431, 4.156, 3.439], [1.884, 8.149, 5.898], [7.882, 10.211, 11.205], [5.91, 9.371, 6.967], [4.373, 3.337, 5.644], [3.172, 12.943, 11.796], [12.404, 12.407, 2.12], [8.96, 0.356, 10.076], [7.116, 6.211, 6.581], [5.594, 7.779, 10.678], [6.071, 5.201, 8.038], [9.304, 8.481, 6.423], [2.859, 0.659, 13.368], [1.846, 11.249, 3.895], [1.053, 1.089, 2.45], [0.349, 7.784, 13.499], [7.263, 0.396, 0.999], [8.951, 2.461, 7.38], [10.849, 12.518, 12.522], [1.295, 2.037, 5.558], [12.072, 3.622, 6.586], [9.484, 5.53, 10.268], [5.009, 4.311, 10.736], [4.679, 10.852, 9.686], [10.017, 10.733, 3.581], [9.619, 11.551, 0.249], [6.107, 1.929, 12.247], [1.308, 8.289, 7.846], [5.793, 4.31, 2.897], [2.476, 5.667, 1.997], [6.191, 3.565, 4.775], [4.309, 9.3, 4.027]]}}, "structure_relaxed_by_dft": {"cubic_cell_side_angstrom": 13.667, "positions_angstrom": {"As": [[12.303, 11.029, 3.817], [12.765, 9.733, 0.717], [8.092, 6.497, 1.631], [10.161, 12.703, 2.263], [5.496, 9.999, 11.618], [4.278, 5.207, 6.94], [2.95, 3.776, 0.998], [9.712, 0.773, 12.209], [5.191, 12.882, 3.557], [4.808, 1.927, 10.523], [10.749, 5.655, 6.75], [13.227, 2.1, 4.024], [1.586, 9.429, 12.499], [9.046, 3.299, 1.949], [7.709, 8.129, 7.81], [5.197, 6.418, 3.506], [1.995, 5.395, 9.715], [9.088, 0.089, 6.789], [2.038, 0.248, 10.051], [8.207, 2.118, 9.524], [0.747, 1.454, 13.039], [11.035, 3.788, 13.261], [12.124, 12.301, 7.402], [10.984, 9.136, 7.976], [2.716, 9.754, 2.467], [13.664, 5.056, 5.623], [8.567, 8.234, 11.234], [2.938, 10.094, 5.633]], "S": [[12.114, 6.79, 5.397], [11.075, 2.368, 1.396], [6.841, 11.454, 3.06], [6.19, 11.12, 8.271], [0.576, 12.831, 6.717], [2.756, 2.286, 2.814], [4.07, 11.2, 1.192], [5.953, 10.512, 1.377], [12.368, 10.203, 6.48], [11.136, 5.782, 10.311], [0.985, 11.047, 0.343], [5.747, 0.985, 2.132], [13.661, 12.931, 10.273], [6.489, 13.501, 12.848], [1.278, 2.145, 10.876], [0.529, 11.043, 9.59], [2.813, 7.445, 9.06], [0.49, 1.154, 7.285], [9.141, 8.454, 1.08], [11.911, 6.629, 8.664], [3.48, 5.005, 11.484], [6.814, 7.111, 12.16], [10.043, 7.983, 12.984], [10.243, 10.425, 9.43], [8.11, 0.412, 4.78], [13.552, 9.703, 10.976], [0.852, 3.578, 0.186], [7.119, 7.594, 3.356], [4.213, 6.81, 1.464], [9.762, 5.362, 2.689], [2.898, 3.959, 8.24], [8.755, 3.862, 13.419], [6.148, 1.437, 8.784], [6.174, 0.015, 5.417], [12.992, 9.059, 2.849], [11.121, 13.586, 5.797], [11.327, 2.29, 11.596], [13.412, 4.285, 3.498], [1.865, 8.048, 5.913], [7.698, 10.36, 11.548], [6.071, 9.513, 7.002], [4.559, 3.255, 5.709], [3.013, 13.001, 11.977], [12.428, 12.566, 2.082], [9.127, 0.118, 10.115], [7.198, 6.298, 6.565], [5.51, 7.869, 10.79], [6.288, 5.184, 8.036], [9.401, 8.642, 6.389], [2.889, 0.752, 13.431], [1.834, 11.231, 3.983], [1.088, 1.177, 2.548], [0.266, 7.919, 13.539], [7.28, 0.333, 0.997], [9.134, 2.274, 7.467], [10.985, 12.589, 12.644], [1.196, 2.199, 5.687], [12.063, 3.822, 6.701], [9.238, 5.356, 10.133], [5.176, 4.232, 10.736], [4.723, 10.995, 9.666], [10.048, 10.877, 3.591], [9.679, 11.671, 0.238], [6.272, 1.834, 12.234], [1.29, 8.171, 7.867], [5.874, 4.312, 2.867], [2.487, 5.809, 1.959], [6.316, 3.591, 4.757], [4.334, 9.306, 4.061]]}}, "run_times": ["melt and quench on a learned NEP in LAMMPS, and an anneal on PET-MAD-S 1.6, 6 runs (97 to 103 atoms): 1,153 to 1,318 s each on 4 vCPUs (AMD EPYC).", "r²SCAN+rVV10 relaxation in VASP, 6 runs (97 to 103 atoms): 674 to 6,137 s each on 16 vCPUs (AMD EPYC, Intel Xeon).", "r²SCAN response to a field in VASP, 3 runs (97 to 103 atoms): 1,452 to 2,047 s each on 16 vCPUs (AMD EPYC).", "r²SCAN+rVV10 force constants in VASP, 2 runs (97 to 103 atoms): 491 to 764 s each on 16 vCPUs (AMD EPYC).", "r²SCAN+rVV10 elastic constants in VASP, 5 runs (97 to 103 atoms): 737 to 6,414 s each on 16 vCPUs (AMD EPYC, Intel Xeon).", "HSE06 levels in VASP, 4 runs (97 to 103 atoms): 135 to 244 s each on 16 vCPUs (AMD EPYC).", "r²SCAN optical spectrum in VASP, 4 runs (97 to 103 atoms): 376 to 727 s each on 16 vCPUs (AMD EPYC, Intel Xeon).", "r²SCAN response to a field in VASP, with no result: 79 s on 16 vCPUs (AMD EPYC).", "r²SCAN+rVV10 force constants in VASP, with no result: 205 s on 16 vCPUs (AMD EPYC).", "r²SCAN+rVV10 elastic constants in VASP, with no result: 618 s on 16 vCPUs (AMD EPYC)."]}